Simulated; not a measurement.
{"formula": "MnCoGe", "space_group": "P4/nmm", "property": "Bader charges", "method": {"name": "r²SCAN, with Bader's analysis of the density", "program": "our DFT code", "known_error": "In our tests on over 100 crystals, our DFT code's and VASP's mean charges of an element differed by 0.01 e in the median, and by about 0.3 e at most, in perchlorates, where our DFT code's match a calculation with all the electrons."}, "notes": ["A Bader charge is not an oxidation state: in a salt it's usually smaller, and in an alloy it also counts how the atoms share the space.", "Our own script averages the atoms' charges, and gives any maximum of the density on a bond between two like atoms of a non-metal or metalloid to those atoms.", "Electrons between the atoms, as in an electride, count as an atom's unless the density has a maximum there.", "The remaining notes are on the crystal's structure and ground state.", "r²SCAN puts the magnetic metals Cr, Fe and Co too low in energy beside many of their compounds, so one that has been made can seem unstable, most of all where that element is among its competing phases.", "r²SCAN can give a metal moments that are too large, or that the real one lacks, and can choose the wrong order.", "r²SCAN's large moments on Mn made several metals' volumes over 5% too large in our tests."], "caution": "The crystal's structure or ground state is in some doubt; see the notes after the results.", "values": {"mean_charges_e": {"Mn": 0.77, "Co": -0.29, "Ge": -0.48}, "mean_basin_volumes_Å3": {"Mn": 12.3, "Co": 11.6, "Ge": 17.3}}, "structure": {"origin_choice": 2, "cell": {"a": 3.738, "c": 5.885}, "sites": [["Mn", "2c", 0.25, 0.25, 0.3144], ["Co", "2a", 0.75, 0.25, 0], ["Ge", "2c", 0.25, 0.25, 0.7561]], "relaxed_in": "r²SCAN", "starting_structure": "a calculated one from the Alexandria database"}, "ground_state": {"method": "r²SCAN", "program": "our DFT code", "energy_above_hull_meV_per_atom": 45, "magnetic_order": "antiferromagnetic"}, "notes_on_the_results": {"notes": ["The remaining notes are on the crystal's structure and ground state.", "The crystal lies 45 meV per atom above another structure of this formula, one built by analogy with a form of MnRhGe, in space group Ima2.", "Another structure of this formula, one from the Materials Project in space group Pnma, lies 24 meV per atom below the crystal."]}, "run_times": {"this_property": ["Our DFT code, r²SCAN single point with Bader charges (12 atoms, 588 k-points, spin-polarised): 21 s on 16 vCPUs (AMD EPYC)."]}}